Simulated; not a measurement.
{"formula": "BaAg2TiS4", "space_group": "I222", "property": "Seebeck coefficient against doping and temperature", "of": {"carriers": "holes"}, "method": {"name": "Boltzmann equation at a constant relaxation time, on r²SCAN's bands with spin–orbit coupling", "program": "The DFT code and BoltzTraP2 26.3.1", "known_error": "In our tests on 18 doped crystals with gaps under 1 eV in r²SCAN, it missed 76 measured coefficients by 24 μV/K in the median, and nine in ten by under 100."}, "notes": ["BoltzTraP2 interpolated the bands from 123 k-points that symmetry leaves distinct, and misses further points near the edges by about 1 meV.", "The undoped values hang on the gap, and the coefficient above all on the assumption that electrons and holes have the same relaxation time. At 300 K they hold only for a perfect crystal, since a real one's defects can outnumber so few carriers. At 300 K the coefficient can be tens of μV/K off, since the sums count no state over 18 kT from the Fermi level.", "Each mass is that of one parabolic band with as many holes and the same conductivity or Seebeck coefficient. Those are of the holes alone, and count the undoped crystal's own among them.", "The values without an axis are for grains of all orientations side by side.", "While one sign of carrier conducts, the coefficient depends on how the relaxation time changes with energy, and not on its length. The second set of values has scattering in proportion to the density of states, which in doped crystals missed measurements by more, nearly always falling short, and sometimes had the wrong sign.", "The highest power factor is sought among the dopings of 10¹⁷ to 10²¹ per cm³ that give the coefficient the carriers' own sign, and leave the Fermi level within 0.5 eV of the gap.", "Doping only moves the Fermi level in the static crystal's bands, which is crude at 10²¹ per cm³. Phonon drag and polarons are left out, and whether the crystal can be so doped or so heated isn't calculated.", "The remaining notes are on the crystal's structure and ground state.", "r²SCAN puts Cu's and Ag's filled d levels too high, so such a compound's gap is typically 0.6 to 1.1 eV too narrow, and can close."], "caution": "Some of these results are doubtful; see the notes after them.", "values": {"net_doping_per_cm3": [1e+18, 1e+19, 1e+20, 1e+21], "seebeck_coefficient_microvolt_per_K": {"300 K": [373, 186, 57, null], "600 K": [451, 272, 109, null], "900 K": [284, 308, 151, null]}, "seebeck_coefficient_with_scattering_by_density_of_states_microvolt_per_K": {"300 K": [321, 140, 28, null], "600 K": [405, 217, 62, null], "900 K": [346, 260, 94, null]}, "seebeck_coefficient_by_axis_microvolt_per_K": {"a": {"300 K": [377, 190, 62, null], "600 K": [461, 280, 116, null], "900 K": [306, 320, 161, null]}, "b": {"300 K": [378, 190, 61, null], "600 K": [461, 279, 115, null], "900 K": [312, 319, 158, null]}, "c": {"300 K": [369, 182, 53, null], "600 K": [440, 264, 101, null], "900 K": [258, 296, 140, null]}}, "conductivity_over_relaxation_time_1e18_per_ohm_m_s": {"300 K": [0.072, 0.7, 6.0, null], "600 K": [0.068, 0.64, 5.7, null], "900 K": [0.22, 0.64, 5.4, null]}, "conductivity_over_relaxation_time_by_axis_1e18_per_ohm_m_s": {"a": {"300 K": [0.056, 0.56, 5.1, null], "600 K": [0.056, 0.53, 5.0, null], "900 K": [0.19, 0.55, 4.8, null]}, "b": {"300 K": [0.049, 0.49, 4.5, null], "600 K": [0.049, 0.46, 4.3, null], "900 K": [0.16, 0.47, 4.1, null]}, "c": {"300 K": [0.11, 1.1, 8.3, null], "600 K": [0.1, 0.94, 7.8, null], "900 K": [0.32, 0.89, 7.2, null]}}, "undoped_seebeck_coefficient_microvolt_per_K": {"300 K": 496, "600 K": 316, "900 K": 250}, "undoped_seebeck_coefficient_with_scattering_by_density_of_states_microvolt_per_K": {"300 K": 938, "600 K": 509, "900 K": 354}, "undoped_seebeck_coefficient_by_axis_microvolt_per_K": {"a": {"300 K": 733, "600 K": 386, "900 K": 275}, "b": {"300 K": 730, "600 K": 388, "900 K": 283}, "c": {"300 K": 318, "600 K": 251, "900 K": 219}}, "undoped_conductivity_over_relaxation_time_1e18_per_ohm_m_s": {"300 K": 1.9e-05, "600 K": 0.016, "900 K": 0.2}, "undoped_conductivity_over_relaxation_time_by_axis_1e18_per_ohm_m_s": {"a": {"300 K": 1.3e-05, "600 K": 0.012, "900 K": 0.17}, "b": {"300 K": 1.2e-05, "600 K": 0.011, "900 K": 0.14}, "c": {"300 K": 3.3e-05, "600 K": 0.025, "900 K": 0.29}}, "undoped_carriers_of_each_sign_per_cm3": {"300 K": 200000000000000.0, "600 K": 1.9e+17, "900 K": 2.7e+18}, "fermi_level_below_the_valence_band_top_eV": {"300 K": [-0.05, 0.02, 0.18, null], "600 K": [-0.15, -0.03, 0.16, null], "900 K": [-0.19, -0.09, 0.13, null]}, "conductivity_mass_in_electron_masses": {"300 K": [0.39, 0.4, 0.47, null], "600 K": [0.43, 0.44, 0.49, null], "900 K": [0.47, 0.48, 0.52, null]}, "seebeck_mass_in_electron_masses": {"300 K": [0.39, 0.39, 0.42, null], "600 K": [0.4, 0.41, 0.43, null], "900 K": [0.42, 0.42, 0.44, null]}, "highest_power_factor_over_relaxation_time_1e10_W_per_m_K2_s": {"300 K": 2.6, "600 K": 6.9, "900 K": 12}, "doping_at_that_power_factor_per_cm3": {"300 K": 2e+19, "600 K": 6e+19, "900 K": 1e+20}, "seebeck_coefficient_at_that_power_factor_microvolt_per_K": {"300 K": 138, "600 K": 138, "900 K": 137}, "gap_of_these_bands_eV": 0.59}, "structure": {"cell": {"a": 6.551, "b": 7.21, "c": 8.194}, "sites": [["Ag", "4i", 0, 0, 0.3199], ["Ba", "2b", 0.5, 0, 0], ["Ti", "2d", 0, 0.5, 0], ["S", "8k", 0.1892, 0.3102, 0.837]], "relaxed_in": "r²SCAN", "starting_structure": "a calculated one from the Alexandria database"}, "ground_state": {"method": "r²SCAN", "program": "dft", "energy_above_hull_meV_per_atom": 2, "magnetic_order": "none"}, "notes_on_the_results": {"notes": ["The undoped crystal's own electrons and holes change the coefficient by 10 μV/K or more up to 10¹⁸ per cm³ at 600 K and up to 10¹⁹ at 900 K, and the second set's often at heavier doping and lower temperature too. Those values hang on the gap, and on giving electrons and holes the same relaxation time. r²SCAN usually makes a gap too narrow. HSE06 gives these bands a gap of 1.25 eV.", "The bands have a gap of 0.59 eV, against a gap of 0.59 eV without spin–orbit coupling.", "Within 0.3 eV of their top, the valence bands have maxima at the zone-boundary point k = (0, 0, 1) (one valley). Here k is in the reciprocal axes of the conventional cell. Valleys with a barrier of under 15 meV between them count as one.", "A null Seebeck coefficient at one doping is where the Fermi level would lie over 0.5 eV beyond the gap, which wasn't calculated."]}, "run_times": {"this_property": ["r²SCAN+SOC single point with band energies, 3 runs (8 atoms, 96 k-points): from 11 s (bands at 66 k-points) to 20 s (bands at 31 k-points) on 16 vCPUs, summing to 51 s.", "BoltzTraP2, band interpolation and Boltzmann transport (8 atoms, 12 bands, 123 irreducible k-points): 6 s on 4 vCPUs (AMD EPYC).", "BoltzTraP2, band interpolation and search for valleys (8 atoms, 12 bands, 123 irreducible k-points): 3 s on 4 vCPUs (AMD EPYC).", "Together these used 14 vCPU-minutes."]}}